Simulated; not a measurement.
{"property": "capture of carriers at a defect's level", "host": "monoclinic HfO₂", "formula": "HfO2", "space_group": "P2_1/c", "defect": "Si on a site of Hf next to an interstitial N", "symbol": "Si_Hf–N_i", "level": "(0/-1)", "method": "Every value is calculated by DFT, and not measured, in our plane-wave PAW DFT code. Each is under its method's name: the screened hybrid HSE06; DD-r²SCAN, which is r²SCAN with a share of 1/ε∞ = 0.22 of unscreened exact exchange; the middle-range hybrid HISS; or plain r²SCAN, whose gap is too narrow. The cell has 144 sites, on r²SCAN's lattice, with one mean-value k-point and smooth cutoffs centred on 510 eV (HSE06 and HISS) and 540 eV (DD-r²SCAN and r²SCAN). Each charge's start came from a search of many sites, shapes and spins in r²SCAN and HSE06, on an earlier build. HSE06 relaxed those starts. To find two states that a downhill path joins, one charge's structure is then given the other charge and relaxed. Each method relaxed both states at those spins, and followed each along the line through the minima, with closed shells kept unpolarised. Lower electronic states were searched for at both minima's structures, and not at the other points. The points take a looser SCF tolerance than the default, which moved a test's energy by under 0.2 meV. Where the carrier leaves its orbital on the defect, the difference of the two curves is extended as a straight line. Levels have Kumagai and Oba's correction (Phys. Rev. B 89, 195205), and count from that method's own band edges. The ions beyond the cell are added, as a second vibration that a point charge displaces, to the relaxation energies, Huang–Rhys factors, light, barriers and cross-sections. Cross-sections follow Alkauskas, Yan and Van de Walle (Phys. Rev. B 90, 075202), on each method's anharmonic curves. All take HSE06's electron–phonon coupling with the bands within 26 meV of the edge, uncorrected for the cell's charge, and a point charge's Sommerfeld factor at HSE06's harmonic mean mass. That analysis is by our own code. There is no spin–orbit coupling, dispersion term, vibrational entropy or narrowing of the gap by vibrations.", "lab_check": {"result": "This kind missed most of the marks that were set before it was compared with measurements. Only its levels passed. The figures are HSE06's, mostly for Si, Ge and GaN, and no gate oxide or silicon nitride was checked.", "levels": "Passed in HSE06 and DD-r²SCAN, and missed in the other two. 55 of 57 were found, and missed by 0.13 eV on average (10% of the gap), and by up to 0.67. DD-r²SCAN's missed by 0.13, HISS's by 0.18 and r²SCAN's by 0.28. Differences within a host missed by 0.14 eV, which is 90% of their mean size, though those over 0.2 eV had the right sign in 93% of pairs. The only three in oxides (Ga₂O₃ and ZnO) were all about 0.4 eV too shallow (34 to 71% of their depth). HSE06's gaps of GaN and AlN are 8% too narrow, and the other hybrids' 5 to 16% too wide. Oxides' gaps may be further off.", "relaxation_energies": "Missed. 20 were too large by 0.17 eV on average (53% of the measured mean), as an offset and not a factor, and the other hybrids' were larger still. In GaN about 0.07 eV of that comes from how the measured ones are defined. Changes within a host were good to 28%, and those over 0.1 eV had the right sign in 96% of pairs. Ten phonon energies were 37% too low, largely as they leave out the ions beyond the cell.", "light": "Missed. All 16 energies were too low, by 0.45 eV on average (17%; DD-r²SCAN's missed by 12% and HISS's by 11%) and by up to 1.3 in ZnO, though changes over 0.2 eV within a host all had the right sign. Ten widths in GaN were within 11% on average, but their order was unreliable.", "cross_sections": "Missed badly. 30 of 44 got a value. The 16 that release under three times their relaxation energy were off by a median factor of 10, and by up to 10⁵. The other 14 were off by a median factor of about 6,000, and by up to 10¹⁰ or more, nearly all too low, as were all 7 at attractive centres.", "barriers": "Missed. The cross-sections' own had a value for only 11, which missed by 0.02 eV on average, or as much as their size. Of the 16 classical barriers on the curves, 8 were under 0.1 eV, and the rest were 0.12 to 2.3 eV. So a high barrier or a small cross-section here doesn't show that the real capture is slow."}, "known_error": "A random sample, of 69 levels of 25 defects, was repeated in HSE06 in a cell about twice as large, at one k-point. In gaps over 2 eV the levels moved by 0.3% of the gap on average, the relaxation energies by 1.5% of their mean and the barriers by 5% of theirs. In narrower gaps those were 1.3%, 7% and 27%, the last mostly in a few cases. Cross-sections typically moved under twofold, but at worst by over 10⁵ (in Ge). By the later, fuller set of those repeats, about one in nine distances between the minima, and one in seven Huang–Rhys factors, moved by 10% or more. Searching 26 crossings in all coordinates changed their barriers by about 20% of their mean, and lowered 5 by over 0.1 eV. In a small cell, VASP's HSE06 repeated 172 sums of the two relaxation energies to 0.3% of their mean in the wider gaps, and to 0.5% in the narrower. In one more it ended in another electronic state, and was 55% higher. A barrier that rests on an extended curve is rough. Searching 61 defects again, with three times the random moves, found a lower state at 7 of their 183 stable charges (4%).", "definitions": "Q is the mass-weighted distance along the straight line from the higher charge's minimum (x = 0) to the lower's (x = 1). A charge's relaxation energy is its energy at the other's structure above its own minimum. Its phonon energy is from the cell's curvature along Q about that minimum, and its Huang–Rhys factor counts the phonons in its relaxation. A barrier on the curves is the least classical energy at which the two states meet, with the carrier at its band's edge. Tunnelling or a crossing off the line can make a real activation energy far lower, and a repulsive centre's field adds to it. Marcus's is (released − λ)²/4λ, for the mean relaxation energy λ, where the two are within twofold. A capture is inverted if it releases more than the final charge's relaxation energy. Light's energies are vertical ones, between the level and that band's edge. They're given where they lie in the gap and both charges keep the carrier on the defect, and don't show that it glows. A width is at half height, for a Gaussian. It takes one vibration along the line for all those in the cell, and so is narrower than they would give wherever soft and stiff ones both take part. A cross-section is for direct capture by many phonons alone, into one final structure, and is the coefficient over √(3kT/m), with the density-of-states mass. It leaves out capture through excited or hydrogen-like states, other vibrations, Auger capture and light, so a real one can be far larger. The carrier is taken to be in its band, though many oxides trap holes by themselves. A host's atom between the sites, with an empty site beside it, has sometimes just swung aside by about 1 Å, with its bonds whole. A small v is a vacancy.", "notes_with_values_in_HSE06_unless_they_name_another_method": ["In this host HSE06 traps a hole with no defect, about 0.11 eV from its band's edge. So a defect binds one only by as much as its level is deeper than that.", "Some of these results are doubtful; see the notes after them."], "band_gap_eV": {"HSE06": 5.72, "DD-r²SCAN": 6.58, "HISS": 6.58, "r²SCAN": 4.59}, "level_above_valence_band_eV": {"HSE06": 2.67, "DD-r²SCAN": 2.95, "HISS": 3.1, "r²SCAN": 1.69}, "distance_between_the_minima_u½Å": {"HSE06": 3.12, "DD-r²SCAN": 5.43, "HISS": 5.41, "r²SCAN": 5.22}, "longest_move_of_an_atom_Å": {"HSE06": 0.19, "DD-r²SCAN": 0.64, "HISS": 0.64, "r²SCAN": 0.61}, "part_of_each_relaxation_energy_from_ions_beyond_the_cell_eV": 0.28, "states": [{"charge": 0, "net_spin_μB": 1, "structure_in_HSE06": "One Si lies 0.49 Å from a 7-fold site of Hf, with 4 O at 1.68 to 1.85 Å and 1 N at 1.87 Å. One N lies 0.89 Å from a 4-fold site of O, with 1 O at 1.32 Å, 1 Si at 1.87 Å and 2 Hf at 2.32 to 2.77 Å. Those two atoms are 1.87 Å apart. Of the host's other atoms, these have drawn apart: Hf–O from 2.25 to 2.96 Å.", "relaxation_energy_eV": {"HSE06": 1.33, "DD-r²SCAN": 1.42, "HISS": 1.48, "r²SCAN": 1.25}, "phonon_energy_meV": {"HSE06": 30, "DD-r²SCAN": 37, "HISS": 38, "r²SCAN": 35}, "Huang_Rhys_factor": {"HSE06": 39.0, "DD-r²SCAN": 34.0, "HISS": 35.0, "r²SCAN": 31.0}}, {"charge": -1, "net_spin_μB": 0, "structure_in_HSE06": "One Si lies 0.38 Å from a 7-fold site of Hf, with 4 O at 1.69 to 1.96 Å and 1 N at 1.81 Å. One N lies 0.85 Å from a 4-fold site of O, with 1 O at 1.42 Å, 1 Si at 1.81 Å and 2 Hf at 2.20 to 2.45 Å. Those two atoms are 1.81 Å apart. Of the host's other atoms, these have drawn apart: Hf–O from 2.25 to 2.97 Å.", "relaxation_energy_eV": {"HSE06": 1.33, "DD-r²SCAN": 1.61, "HISS": 1.67, "r²SCAN": 1.41}, "phonon_energy_meV": {"HSE06": 31, "DD-r²SCAN": 25, "HISS": 26, "r²SCAN": 24}, "Huang_Rhys_factor": {"HSE06": 37.0, "DD-r²SCAN": 56.0, "HISS": 57.0, "r²SCAN": 50.0}}], "electron_capture": {"reaction": "Si_Hf–N_i(0) + e⁻ → Si_Hf–N_i(-1)", "centre": "neutral", "energy_released_eV": {"HSE06": 3.05, "DD-r²SCAN": 3.63, "HISS": 3.48, "r²SCAN": 2.89}, "Marcus's_barrier_eV": {"HSE06": 0.55, "DD-r²SCAN": 0.74, "HISS": 0.57, "r²SCAN": 0.46}, "emitted_light_eV": {"HSE06": 1.72, "DD-r²SCAN": 2.02, "HISS": 1.81, "r²SCAN": 1.48}, "its_width_at_0_K_eV": {"HSE06": 0.54, "DD-r²SCAN": 0.45, "HISS": 0.46, "r²SCAN": 0.44}, "absorbed_light_that_frees_the_carrier_eV": {"HSE06": 4.38, "DD-r²SCAN": 5.05, "HISS": 4.96, "r²SCAN": 4.15}, "direct_multiphonon_cross_section_at_300_K_cm²": {"HSE06": 6.8e-21}, "in_HSE06": {"coupling_eV_per_u½Å": 0.028, "coupling_taken_at": "Si_Hf–N_i(-1)", "Sommerfeld_factor_at_300_K": 1.0, "coefficient_at_300_K_cm³_per_s": 6.4e-14, "cross_section_cm²": {"150 K": 4.8e-22, "450 K": 8.6e-20}, "its_activation_energy_near_300_K_eV": 0.14}}, "hole_capture": {"reaction": "Si_Hf–N_i(-1) + h⁺ → Si_Hf–N_i(0)", "centre": "attractive", "energy_released_eV": {"HSE06": 2.67, "DD-r²SCAN": 2.95, "HISS": 3.1, "r²SCAN": 1.69}, "barrier_rests_on_an_extended_curve_in": "HSE06 and r²SCAN", "barrier_on_the_curves_eV": {"r²SCAN": 0.08}, "Marcus's_barrier_eV": {"HSE06": 0.34, "DD-r²SCAN": 0.34, "HISS": 0.37, "r²SCAN": 0.02}, "emitted_light_eV": {"HSE06": 1.34, "DD-r²SCAN": 1.53, "HISS": 1.62, "r²SCAN": 0.44}, "its_width_at_0_K_eV": {"HSE06": 0.54, "DD-r²SCAN": 0.44, "HISS": 0.44}, "absorbed_light_that_frees_the_carrier_eV": {"HSE06": 4.0, "DD-r²SCAN": 4.56, "HISS": 4.77, "r²SCAN": 3.1}, "doubts_on_the_cross_section": "With the coupling at Si_Hf–N_i(-1) instead, HSE06 gives 2.1e-19 cm². An attractive centre often captures much faster through its hydrogen-like states.", "direct_multiphonon_cross_section_at_300_K_cm²": {"HSE06": 1.7e-17}, "in_HSE06": {"coupling_eV_per_u½Å": 0.02, "coupling_taken_at": "Si_Hf–N_i(0)", "Sommerfeld_factor_at_300_K": 15.0, "coefficient_at_300_K_cm³_per_s": 1.1e-10, "cross_section_cm²": {"150 K": 5e-18, "450 K": 6.6e-17}, "its_activation_energy_near_300_K_eV": 0.08}}, "agreement_between_methods": {"the_level_lies": {"in the gap's lower half": "HSE06, DD-r²SCAN, HISS and r²SCAN"}, "the_lower_barrier_on_the_curves_is": {"the hole's": "HSE06, DD-r²SCAN, HISS and r²SCAN"}, "the_electron's_capture_is": {"inverted": "HSE06, DD-r²SCAN, HISS and r²SCAN"}, "the_hole's_capture_is": {"inverted": "HSE06, DD-r²SCAN, HISS and r²SCAN"}, "range_of_λ_among_the_hybrids_as_percent_of_its_mean": 17}, "atoms_in_HSE06": {"orbital_that_takes_the_carrier": "By Löwdin's projections at x = 0.5 and one k-point, which can make like atoms differ, it has 60% on N1 (mostly p), 14% on O1 (mostly p) and 6% on Hf2 (mostly d), and 1% on the half of the atoms that is furthest from the defect.", "bonds_and_near_distances_that_change_most_Å_from_0_to_-1": ["Hf2–N1 2.770 → 2.452", "Hf1–N1 2.315 → 2.204", "O5–Si1 1.851 → 1.959", "Hf2–O1 2.142 → 2.045", "N1–O1 1.320 → 1.415", "Hf2–O8 2.027 → 2.119"], "columns": "atom | place at x = 0, in Å from the defect's middle | move to x = 1, in Å | moments at x = 0 and 1, in μB | Bader charges likewise", "nearest_atoms": ["Si1 | 0.42 -0.45 0.70 | -0.06 0.07 -0.07 | 0.03 0.00 | 3.25 3.23", "O1 | -0.28 1.76 -0.61 | 0.06 0.11 -0.01 | 0.19 0.00 | -0.86 -0.94", "O2 | 1.15 -1.66 -0.20 | -0.02 0.02 0.00 | 0.01 0.00 | -1.54 -1.54", "O3 | 0.90 -0.88 2.28 | -0.06 0.06 -0.05 | 0.00 0.00 | -1.50 -1.50", "O4 | 1.69 0.77 0.76 | 0.00 0.03 -0.04 | 0.00 0.00 | -1.49 -1.49", "O5 | -1.17 -1.23 1.24 | -0.09 -0.04 0.04 | 0.01 0.00 | -1.51 -1.48", "Hf1 | -1.72 0.10 -2.59 | 0.03 0.02 0.07 | 0.02 0.00 | 2.75 2.73", "O6 | -1.28 -1.62 -1.51 | -0.01 -0.01 0.03 | 0.01 0.00 | -1.34 -1.34", "Hf2 | -2.17 2.43 0.12 | 0.08 -0.12 -0.04 | 0.03 0.00 | 2.77 2.73", "O8 | -3.84 3.52 -0.25 | 0.03 -0.03 0.00 | 0.00 0.00 | -1.36 -1.36"]}, "curves_in_HSE06": {"columns": "x | Q in u½Å | the cell's energy in eV above its own minimum, of Si_Hf–N_i(0) | of Si_Hf–N_i(-1). Brackets mark a point that the curve leaves out, as one charge's electrons are changing their state there or before it, and a dash one that wasn't obtained.", "points": ["-1.66 | -5.19 | 2.588 | (6.114)", "-1.20 | -3.75 | 1.388 | 4.426", "-0.77 | -2.41 | 0.591 | 3.020", "-0.37 | -1.14 | 0.136 | 1.876", "0.00 | 0.00 | 0.000 | 1.044", "0.25 | 0.78 | 0.065 | 0.602", "0.50 | 1.56 | 0.261 | 0.274", "0.75 | 2.34 | 0.590 | 0.070", "1.00 | 3.12 | 1.049 | 0.000", "1.35 | 4.23 | 1.910 | 0.150", "1.71 | 5.32 | (2.946) | 0.613", "2.05 | 6.41 | (3.904) | 1.417", "2.40 | 7.49 | – | 2.624"]}, "host_crystal": {"primitive_cell_Å": ["5.1136 0.0000 -0.0068", "0.0000 5.1816 0.0000", "-0.8647 0.0000 5.2237"], "supercell_matrix": [[-1, 2, -1], [1, 2, 1], [2, -1, -1]], "nearest_image_Å": 12.4, "means_over_directions_in_r²SCAN": {"optical_permittivity": 4.55, "static_permittivity": 17.6, "mean_longitudinal_optical_phonon_meV": 83}, "masses_of_one_band_and_valley_in_HSE06": {"electron": {"density_of_states": 1.6, "harmonic_mean": 1.3}, "hole": {"density_of_states": 3.1, "harmonic_mean": 2.7}}}, "notes_on_the_results": {"notes_with_values_in_HSE06_unless_they_name_another_method": ["Si_Hf–N_i(0) is never the lowest charge (a negative U), by at least 0.15 eV: +1 and -1 are equal at 2.66 eV from the valence band's edge.", "This Si_Hf–N_i(-1) lies 0.17 eV above the lowest that was found at that charge, and so is metastable. The level between the two charges' lowest states is at 2.50 eV from the valence band's edge.", "In DD-r²SCAN, HISS and r²SCAN an atom ended over 0.25 Å from its start, so the values are for another structure than HSE06's.", "In DD-r²SCAN, HISS and r²SCAN an atom moves by over 0.6 Å, so one straight vibration describes the change only roughly."]}, "run_times": ["HSE06 relaxation and search for lower electronic states in our DFT code, 4 runs (145 atoms): 32 to 49 s each on one H100.", "HSE06 in our DFT code: both charges' relaxations, the points of both curves, and the searches for lower electronic states (145 atoms): 268 s on one H100.", "HSE06 relaxation of the perfect supercell, and band edges in the primitive cell, in our DFT code (144 atoms): 19 s on one H200.", "HSE06 electron–phonon couplings with the band edges in our DFT code (145 atoms): 160 s on one H100.", "DD-r²SCAN in our DFT code: both charges' relaxations, the points of both curves, and the searches for lower electronic states (145 atoms): 387 s on one H100.", "DD-r²SCAN relaxation of the perfect supercell, and band edges in the primitive cell, in our DFT code (144 atoms): 17 s on one H200.", "HISS in our DFT code: both charges' relaxations, the points of both curves, and the searches for lower electronic states (145 atoms): 379 s on one H100.", "HISS relaxation of the perfect supercell, and band edges in the primitive cell, in our DFT code (144 atoms): 49 s on one H200.", "r²SCAN in our DFT code: both charges' relaxations, the points of both curves, and the searches for lower electronic states (145 atoms): 1,435 s on 32 vCPUs (AMD EPYC 9755).", "r²SCAN relaxation of the perfect supercell, and band edges in the primitive cell, in our DFT code (144 atoms): 20 s on 32 vCPUs (AMD EPYC)."]}